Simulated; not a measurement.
{"formula": "MnSO4", "space_group": "F-43m", "property": "electric field gradients and quadrupole couplings", "method": {"name": "r²SCAN+U (U = 1.7 eV on Mn)", "program": "dft", "known_error": "In our tests on 74 crystals, none a known magnet or with a U, 83 quadrupole couplings lay typically 10% from the measured ones, but small ones can be far off, and in four salts with nearly degenerate d orbitals Fe's Mössbauer splittings were mostly 1.6 to 3 times too large."}, "notes": ["The gradients are for atoms at rest. Vzz is the tensor's principal value of largest size. A coupling is the size of eQVzz/h, for the isotope's tabulated quadrupole moment Q (Stone, IAEA, INDC(NDS)-0833, 2021).", "The gradients are those of the magnetic state, whose order, uneven filling of the orbitals or slight distortion can give a site a gradient or an asymmetry that the structure's symmetry forbids. Where it makes a site's atoms differ, the largest is given. An NQR line leaves out the hyperfine field of that order, which would split it.", "The remaining notes are on the crystal's structure and ground state.", "In our tests on oxides of divalent Mn or Ni, the gap in r²SCAN with a U was mostly too narrow, by up to 1.8 eV.", "r²SCAN+U can choose the wrong magnetic order, or give one to a crystal that really has none."], "values": {"sites": {"Mn": {"Vzz_1e21_V_per_m2": 0.0}, "S": {"Vzz_1e21_V_per_m2": 0.016, "asymmetry": 0.0, "isotope": "33S", "quadrupole_coupling_size_MHz": 0.027, "highest_NQR_line_MHz": 0.014}, "O": {"Vzz_1e21_V_per_m2": 15.1, "asymmetry": 0.0, "Vzz_axis": "along ⟨111⟩ (towards a neighbouring S)", "isotope": "17O", "quadrupole_coupling_size_MHz": 9.32, "highest_NQR_line_MHz": 2.8}}}, "structure": {"cell": {"a": 8.04}, "sites": [["Mn", "4a", 0, 0, 0], ["S", "4c", 0.25, 0.25, 0.25], ["O", "16e", 0.1445, 0.1445, 0.1445]], "relaxed_in": "r²SCAN+U (U = 1.7 eV on Mn)", "starting_structure": "a calculated one from the Open Quantum Materials Database"}, "ground_state": {"method": "r²SCAN+U", "program": "dft", "energy_above_hull_meV_per_atom": 104, "magnetic_order": "antiferromagnetic"}, "notes_on_the_results": {"notes": ["Among the atoms of O, Vzz lies along 4 different directions.", "By Löwdin's projections, O's p orbital along the axis of Vzz holds 1.48 electrons, and the two across it 1.82 each on average. These counts move charge from anions to cations, so they compare only between sites with like neighbours, and to about 0.03 electron. In our tests such counts followed large changes of a gradient, but not always those of about 10%.", "The remaining notes are on the crystal's structure and ground state.", "The crystal lies 104 meV per atom above another structure of this formula, a measured one (COD 1538523) in space group Cmcm."]}, "run_times": {"this_property": ["r²SCAN+U single point with electric field gradients (12 atoms, 216 k-points, spin-polarised): 28 s on 4 vCPUs (AMD EPYC).", "r²SCAN+U single point (12 atoms, 216 k-points, spin-polarised): 44 s on 4 vCPUs (AMD EPYC).", "Together these used 4.8 vCPU-minutes."]}}